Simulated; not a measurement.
{"formula": "CsRuOsO6", "space_group": "Imma", "property": "Mössbauer parameters", "of": {"nucleus": "99Ru"}, "method": {"name": "r²SCAN", "program": "dft", "known_error": "In our tests its isomer shifts missed 11 measured ones by 0.06 mm/s on average, of a range of 1.9."}, "notes": ["The parameters are for atoms at rest. Velocities are for the γ ray of 89.4 keV. The coupling is eQVzz, for the excited level's tabulated quadrupole moment Q of +231 mb (Stone, IAEA, INDC(NDS)-0833, 2021).", "The hyperfine field rests on the calculated magnetic order, leaves out its orbital and dipolar parts, which can be as large, and isn't given as a value. In our tests on two oxides, with parallel spins, it was 0.9 and 2.9 times the measured one.", "The isomer shift is against Ru metal, from the density at the nucleus by a straight line that is fitted to the measured shifts of 11 sites. Four of those are complex ions, which we calculated in salts of our own choice. We haven't compared this nucleus's calculated couplings with measured ones.", "Spin–orbit coupling is left out, which can move the gradients at and beside Os. In our tests it moved some heavy elements' by next to nothing, and Bi's in Bi₂Se₃ by over half.", "The gradients are those of the magnetic state, whose order, uneven filling of the orbitals or slight distortion can give a site a gradient or an asymmetry that the structure's symmetry forbids.", "The gradient at Ru depends on how its open d shell is filled, which spin–orbit coupling, left out here, can change. In our tests on four salts of Fe with nearly degenerate d orbitals, the splittings were mostly 1.6 to 3 times too large.", "The remaining notes are on the crystal's structure and ground state.", "Without a U, r²SCAN can turn an insulating oxide or halide with moments into a metal.", "The magnetic orders were compared without spin–orbit coupling, which is strong on Ru and Os, and can change which is lowest.", "r²SCAN can give a metal moments that are too large, or that the real one lacks, and can choose the wrong order."], "caution": "The crystal's structure or ground state is in some doubt; see the notes after the results.", "structure": {"cell": {"a": 7.132, "b": 7.218, "c": 10.149}, "sites": [["Cs", "4e", 0, 0.25, 0.6246], ["Ru", "4c", 0.25, 0.25, 0.25], ["Os", "4a", 0, 0, 0], ["O", "4e", 0, 0.25, 0.3131], ["O", "4e", 0, 0.25, 0.937], ["O", "16j", 0.1871, 0.0561, 0.123]], "relaxed_in": "r²SCAN", "starting_structure": "a calculated one from the Alexandria database"}, "values": {"sites": {"Ru": {"isomer_shift_mm_per_s": -0.05, "quadrupole_coupling_mm_per_s": -0.32, "Vzz_1e21_V_per_m2": -4.17, "asymmetry": 0.34, "Vzz_axis": "towards a neighbouring O", "contact_hyperfine_field_T": null}}}, "ground_state": {"method": "r²SCAN", "program": "dft", "energy_above_hull_meV_per_atom": 1, "magnetic_order": "antiferromagnetic"}, "notes_on_the_results": {"notes": ["At Ru the calculation gives a contact hyperfine field of size 35.2 T.", "By Löwdin's projections, Ru's d orbitals hold 6.04 electrons, and dxy + dx²−y² − (dxz + dyz)/2 − dz² is +0.09, with z along the axis of Vzz. These counts move charge from anions to cations, so they compare only between sites with like neighbours, and to about 0.03 electron. A positive imbalance makes Vzz more positive, but uneven p orbitals, which aren't counted, often outweigh it.", "The remaining notes are on the crystal's structure and ground state.", "In its magnetic order, a distortion shifts atoms by up to 0.07 Å, which is averaged out in the structure that is given."]}, "run_times": {"this_property": ["r²SCAN single point with electric field gradients, 2 runs (36 atoms, spin-polarised): 3.0 min (96 k-points) and 6.2 min (200 k-points) on 16 vCPUs (Intel Xeon).", "r²SCAN single point (36 atoms, 192 k-points, spin-polarised): 12 min on 16 vCPUs (Intel Xeon).", "Together these used 5.6 vCPU-hours."]}}